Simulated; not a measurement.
{"formula": "ZrTi5", "space_group": "Cmmm", "property": "relaxed structure and formation energy", "method": {"name": "r²SCAN", "program": "dft", "known_error": "On alloys and other crystals with few anions or none in our tests, it missed measured formation enthalpies by 0.05 eV per atom and volumes by 1.5% on average. Its competing phases and elements may have used any of our builds. Put on one zero, their energies agreed within 0.13 meV per atom in nine of ten, but about one magnetic run in fifty ended in another state."}, "notes": ["A learned potential took the relaxation's first steps, and DFT finished it. No distortion of lower symmetry was looked for, except any that an order of spins or orbitals brings, so the crystal may be unstable against one.", "The hull is built from a list of measured and predicted phases of these elements, in the same method. Most of those were relaxed by a learned potential and then loosely by DFT, which in a few left the potential's cell as it was.", "In our tests the cohesive energies of 22 transition metals missed by 0.4 eV per atom on average, and a compound carries its elements' errors in proportion.", "The states at the Fermi level are averaged over about 0.1 eV.", "A label such as Ti1 counts that element's sites, in the structure's order.", "The formation energy is relative to ω-Zr (lower in r²SCAN than its usual form) and ω-Ti (lower in r²SCAN than its usual form)."], "caution": "Some of these results are doubtful; see the notes after them.", "values": {"formation_energy_eV_per_atom": 0.101, "energy_above_hull_meV_per_atom": 101, "cohesive_energy_eV_per_atom": 4.75, "band_gap_eV": 0.0, "states_at_fermi_level_per_eV_per_atom": 1.35, "unenhanced_sommerfeld_coefficient_mJ_per_K2_per_mol_of_atoms": 3.18, "density_g_per_cm3": 4.98, "volume_Å3_per_atom": 18.38, "magnetic_order": "antiferromagnetic", "kind_of_order_is_decided_in_this_method": true, "net_moment_μB_per_formula_unit": 0.0, "dimensions_of_bonding": 3, "is_polar": false, "nearest_neighbours_Å": {"Ti–Ti": 2.86, "Zr–Ti": 2.94}, "neighbours": {"Zr": "12 Ti (4 at 2.94, 4 at 3.02 and 4 at 3.03 Å) [cuboctahedron]", "Ti1": "4 Zr at 2.94 Å and 8 Ti (4 at 3.02 and 4 at 3.03 Å) [cuboctahedron]", "Ti2": "10 Ti (4 at 2.86, 4 at 2.94 and 2 at 3.03 Å) and 2 Zr at 3.03 Å [cuboctahedron]", "Ti3": "10 Ti at 2.86 to 3.02 Å and 2 Zr at 3.02 Å [cuboctahedron]"}, "lowest_mixture_of_other_formulas": [{"formula": "Ti", "share_of_atoms": 0.833}, {"formula": "Zr", "share_of_atoms": 0.167}], "energy_above_that_mixture_meV_per_atom": 101}, "structure": {"cell": {"a": 4.165, "b": 12.718, "c": 4.164}, "sites": [["Zr", "2a", 0, 0, 0], ["Ti", "2c", 0.5, 0, 0.5], ["Ti", "4i", 0, 0.327, 0], ["Ti", "4j", 0, 0.1722, 0.5]], "relaxed_in": "r²SCAN", "before_relaxation": {"source": "a calculated one from the Alexandria database", "space_group": "Cmmm", "cell": {"a": 4.158, "b": 12.736, "c": 4.138}, "sites": [["Zr", "2a", 0, 0, 0], ["Ti", "2c", 0.5, 0, 0.5], ["Ti", "4i", 0, 0.3275, 0], ["Ti", "4j", 0, 0.172, 0.5]]}}, "notes_on_the_results": {"notes": ["Another structure of this formula, one from OQMD in space group C2/c, lies 73 meV per atom below the crystal. That structure has a formation energy of 0.028 eV per atom and 18.2 Å³ per atom, and is listed with 12 atoms in its primitive cell. On its own mesh of k-points, that structure's gap is zero in r²SCAN.", "Only some starts reach its moments, and DFT often gives such a metal moments that the real one lacks, so this one's may not be real."]}, "run_times": {"relaxation_and_ground_state": ["The learned potential PET-MAD, first guess at the structure, which DFT may not use (6 atoms): 10 s on 4 vCPUs (AMD EPYC).", "r²SCAN single point, 19 runs: from 6 s (6 atoms, 288 k-points, light settings) to 50 s (12 atoms, 144 k-points, spin-polarised, light settings) on 4 vCPUs (Intel Xeon), summing to 6.0 min.", "r²SCAN single point, 3 runs (12 atoms, spin-polarised): from 13 s to 54 s (both of those: 144 k-points, light settings) on 16 vCPUs (Intel Xeon), summing to 1.9 min.", "r²SCAN relaxation, 2 runs (6 atoms, 324 k-points): 14 s (5 steps) and 41 s (6 steps) on 4 vCPUs (Intel Xeon).", "r²SCAN relaxation, 2 runs (12 atoms, spin-polarised): 55 s (192 k-points, 5 steps) and 87 s (384 k-points, 4 steps) on 16 vCPUs (Intel Xeon).", "r²SCAN single point with band energies (12 atoms, 384 k-points, bands at 298 k-points, spin-polarised): 2.3 min on 16 vCPUs (Intel Xeon).", "Together these used 2.2 vCPU-hours."]}}